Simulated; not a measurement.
{"formula": "AcCoF6", "space_group": "C2/m", "property": "altermagnetism and spin splitting", "method": {"name": "r²SCAN+U (U = 2.3 eV on Co)", "program": "our DFT code", "known_error": "Its classing of a given order agreed with a second analysis for all 137 antiferromagnets in our tests, so it is as sure as the calculated order and structure."}, "notes": ["In the calculated order, spins are opposed in half of the Co–Co pairs at 4.67 Å and in half at 4.90 Å. The real crystal's pattern can be another.", "The values leave out spin–orbit coupling.", "The remaining notes are on the crystal's structure and ground state.", "In our tests on five chlorides and bromides, the gap in r²SCAN with a U was up to 1.5 eV too narrow. We have tested no fluoride, whose gap may be several eV too narrow.", "r²SCAN+U can choose the wrong magnetic order, or give one to a crystal that really has none."], "values": {"is_altermagnet": false, "largest_spin_moment_within_a_sphere_μB": 3.12}, "structure": {"cell": {"a": 6.096, "b": 7.077, "c": 4.898, "beta": 102}, "sites": [["Co", "2a", 0, 0, 0], ["Ac", "2d", 0, 0.5, 0.5], ["F", "4i", 0.2876, 0, 0.9324], ["F", "8j", 0.1121, 0.1815, 0.2914]], "relaxed_in": "r²SCAN+U (U = 2.3 eV on Co)", "starting_structure": "a calculated one from the Alexandria database"}, "ground_state": {"method": "r²SCAN+U", "program": "our DFT code", "energy_above_hull_meV_per_atom": 15, "magnetic_order": "antiferromagnetic"}, "repeats": [{"of": "an analysis of altermagnetism", "report": ["VASP calculated it again in r²SCAN+U, from its magnetic order and with no atom moved. The largest moment in an atom's sphere is 3.16 μB, where it was 3.12.", "Spin symmetry: it isn't an altermagnet, since a translation takes one spin's atoms to the other's, which makes the two spins' bands the same at every k-point. None of the orders that the ground state searched is one.", "VASP made no search of its own for magnetic orders."], "run_times": {"this_calculation": ["Our DFT code, r²SCAN+U single point, 3 runs (32 atoms, spin-polarised): from 46 s (30 k-points) to 2.3 min (108 k-points) on 16 vCPUs (Intel Xeon), summing to 4.7 min.", "Our DFT code, r²SCAN+U search for the lowest filling of the orbitals (32 atoms, 9 k-points, spin-polarised, light settings): 4.6 min on 4 vCPUs (Intel Xeon)."]}}], "notes_on_the_results": {"notes": ["It isn't an altermagnet, since a translation takes one spin's atoms to the other's, which makes the two spins' bands the same at every k-point. None of the orders that were searched is one."]}}